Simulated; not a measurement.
{"formula": "SrMgSn", "space_group": "P-62m", "property": "Mössbauer parameters", "of": {"nucleus": "119Sn"}, "method": {"name": "r²SCAN", "program": "dft", "known_error": "These runs use's own PAW data, which differ from the ground state's."}, "notes": ["The parameters are for atoms at rest. Velocities are for the γ ray of 23.87 keV. The splitting has the sign of eQVzz, for the excited level's tabulated quadrupole moment Q of −132 mb (Stone, IAEA, INDC(NDS)-0833, 2021). A site's number counts its element's sites in the structure's order.", "The isomer shift is against CaSnO₃ or SnO₂, from the density at the nucleus by a straight line that is fitted to the measured shifts of 27 sites. How well it ranks similar crystals hasn't been tested.", "Spin–orbit coupling is left out, which can move the gradients at and beside Sn. In our tests it moved some heavy elements' by next to nothing, and Bi's in Bi₂Se₃ by over half."], "caution": "The crystal's structure or ground state is in some doubt; see the notes after the results.", "values": {"sites": {"Sn1": {"isomer_shift_mm_per_s": 1.88, "quadrupole_splitting_mm_per_s": -0.74, "Vzz_1e21_V_per_m2": 8.91, "asymmetry": 0, "Vzz_axis": "along c"}, "Sn2": {"isomer_shift_mm_per_s": 1.83, "quadrupole_splitting_mm_per_s": 1.32, "Vzz_1e21_V_per_m2": -15.9, "asymmetry": 0, "Vzz_axis": "along c"}}, "mean_isomer_shift_mm_per_s": 1.84}, "structure": {"cell": {"a": 7.909, "c": 4.93}, "sites": [["Sr", "3f", 0.4276, 0, 0], ["Mg", "3g", 0.7515, 0, 0.5], ["Sn", "1a", 0, 0, 0], ["Sn", "2d", "1/3", "2/3", 0.5]], "relaxed_in": "r²SCAN", "starting_structure": "a calculated one from the Alexandria database"}, "ground_state": {"method": "r²SCAN", "program": "dft", "energy_above_hull_meV_per_atom": 27, "magnetic_order": "none"}, "notes_on_the_results": {"notes": ["By Löwdin's projections in the DFT code, Sn1's valence shell holds 1.53 s and 3.92 p electrons, of which the p orbital along the axis of Vzz holds 1.32 electrons, and the two across it 1.30 each on average; Sn2's valence shell holds 1.40 s and 3.69 p electrons, of which the p orbital along the axis of Vzz holds 1.29 electrons, and the two across it 1.20 each on average. These counts move charge from anions to cations, so they compare only between sites with like neighbours, and to about 0.03 electron. In our tests an imbalance of under 0.2 electron followed the gradient poorly. In a few test crystals an s electron was worth about +3.6 mm/s of shift, and a p electron −0.4.", "The remaining notes are on the crystal's structure and ground state.", "The crystal lies 27 meV per atom above another structure of this formula, a measured one (COD 1523525) in space group Pnma.", "The ground state's bands, in r²SCAN, touch or overlap only slightly, and that functional can close a real gap."]}, "run_times": {"this_property": ["r²SCAN single point with electric field gradients (9 atoms, 2,057 k-points): 2.3 min on 4 vCPUs (Intel Xeon).", "r²SCAN single point with electric field gradients on a coarser k-mesh as a check (9 atoms, 832 k-points): 43 s on 4 vCPUs (Intel Xeon).", "r²SCAN single point (9 atoms, 200 k-points): 19 s on 4 vCPUs (AMD EPYC).", "Together these used 13 vCPU-minutes."]}}